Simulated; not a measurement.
{"formula": "Zr5FeSn3", "space_group": "P6_3/mcm", "property": "relaxed structure and formation energy", "method": {"name": "r²SCAN", "program": "dft", "known_error": "On magnetic metals in our tests, it missed measured formation enthalpies by 0.08 eV per atom and volumes by 2% on average. Its competing phases and elements may have used any of our builds. Put on one zero, their energies agreed within 0.13 meV per atom in nine of ten, but about one magnetic run in fifty ended in another state."}, "notes": ["A learned potential took the relaxation's first steps, and DFT finished it. No distortion of lower symmetry was looked for, except any that an order of spins or orbitals brings, so the crystal may be unstable against one.", "The values with spin–orbit coupling rest on a further run, with no atom moved and the spins started along c. All the others leave it out.", "The hull is built from a list of measured and predicted phases of these elements, in the same method. Most of those were relaxed by a learned potential and then loosely by DFT, which in a few left the potential's cell as it was.", "In our tests the cohesive energies of 22 transition metals missed by 0.4 eV per atom on average, and a compound carries its elements' errors in proportion.", "The states at the Fermi level are averaged over about 0.1 eV.", "A label such as Zr1 counts that element's sites, in the structure's order.", "Our list of phases has no other structure of this formula, so none was compared.", "r²SCAN puts the magnetic metals Cr, Fe and Co too low in energy beside many of their compounds, so one that has been made can seem unstable, most of all where that element is among its competing phases. In our tests, the formation energies of CoSb, Co₂P, Zr₂Co, HfCo₂, FeGe, FeSi and Cr₃Si lay about 0.1 to 0.2 eV per atom above measured ones, but those of Pt's alloys with Cr or Fe (CrPt₃, FePt, FePt₃ and Fe₃Pt) lay about as far below. r²SCAN puts grey tin, the reference for Sn, about 0.1 eV per atom too far below white tin, the metal (against the real difference in Mehl et al., arXiv:2010.07168). So a metal's formation energy can be about 0.1 eV too high for each Sn atom, as our fit to measured intermetallics also finds, with a wide scatter. That changes its energy above the hull only where elemental Sn is a competing phase.", "r²SCAN can give a metal moments that are too large, or that the real one lacks, and can choose the wrong order."], "values": {"formation_energy_eV_per_atom": -0.54, "energy_above_hull_meV_per_atom": 26, "cohesive_energy_eV_per_atom": 5.31, "band_gap_eV": 0.0, "states_at_fermi_level_per_eV_per_atom": 0.59, "unenhanced_sommerfeld_coefficient_mJ_per_K2_per_mol_of_atoms": 1.39, "density_g_per_cm3": 7.55, "volume_Å3_per_atom": 21.23, "magnetic_order": "ferromagnetic", "kind_of_order_is_decided_in_this_method": true, "net_moment_μB_per_formula_unit": 1.14, "formation_energy_with_spin_orbit_eV_per_atom": -0.542, "band_gap_with_spin_orbit_eV": 0.0, "states_at_fermi_level_with_spin_orbit_per_eV_per_atom": 0.6, "dimensions_of_bonding": 3, "is_polar": false, "nearest_neighbours_Å": {"Zr–Fe": 2.68, "Zr–Zr": 2.93, "Zr–Sn": 2.96}, "neighbours": {"Zr1": "8 Zr (2 at 2.93 and 6 at 3.58 Å) and 6 Sn at 3.06 Å", "Zr2": "2 Fe at 2.68 Å (66° apart), 5 Sn (2 at 2.96, 1 at 3.07 and 2 at 3.14 Å) and 8 Zr (4 at 3.58 and 4 at 3.69 Å)", "Fe": "6 Zr at 2.68 Å and 2 Fe at 2.93 Å", "Sn": "9 Zr at 2.96 to 3.14 Å and 2 Sn at 3.52 Å"}, "shortest_distances_of_other_pairs_Å": {"Fe–Sn": 3.67}, "lowest_mixture_of_other_formulas": [{"formula": "Zr5Sn3", "space_group": "P6_3/mcm", "share_of_atoms": 0.747, "formation_energy_eV_per_atom": -0.633, "structure_is_from": "the Materials Project"}, {"formula": "ZrFe5", "space_group": "F-43m", "share_of_atoms": 0.133, "formation_energy_eV_per_atom": -0.113, "structure_is_by_analogy": true}, {"formula": "Zr5Sn4", "space_group": "P6_3/mcm", "share_of_atoms": 0.12, "formation_energy_eV_per_atom": -0.65, "structure_is_from": "the Materials Project"}], "energy_above_that_mixture_meV_per_atom": 26}, "structure": {"cell": {"a": 8.67, "c": 5.869}, "sites": [["Zr", "4d", "1/3", "2/3", 0], ["Zr", "6g", 0.2582, 0, 0.25], ["Fe", "2b", 0, 0, 0], ["Sn", "6g", 0.6122, 0, 0.25]], "relaxed_in": "r²SCAN", "before_relaxation": {"source": "a guess, made by putting other elements into a known structure and scaling its cell", "space_group": "P6_3/mcm", "cell": {"a": 8.662, "c": 5.869}, "sites": [["Zr", "4d", "1/3", "2/3", 0], ["Zr", "6g", 0.2541, 0, 0.25], ["Fe", "2b", 0, 0, 0], ["Sn", "6g", 0.6086, 0, 0.25]]}}, "notes_on_the_results": {"notes": ["The formation energy is relative to ω-Zr (lower in r²SCAN than its usual form), ferromagnetic bcc Fe and grey Sn."]}, "run_times": {"relaxation_and_ground_state": ["The learned potential PET-OMat, first guess at the structure, which DFT may not use (18 atoms): 9 s on 4 vCPUs (AMD EPYC).", "r²SCAN single point, 2 runs (18 atoms): 30 s (175 k-points, light settings) and 47 s (36 k-points, spin-polarised) on 4 vCPUs (Intel Xeon).", "r²SCAN single point, 15 runs (spin-polarised): from 12 s (18 atoms, 175 k-points, light settings) to 5.4 min (72 atoms, 84 k-points, light settings) on 16 vCPUs, summing to 23 min.", "r²SCAN relaxation (18 atoms, 175 k-points, spin-polarised, 6 steps): 43 s on 16 vCPUs (Intel Xeon).", "r²SCAN single point with band energies (18 atoms, 432 k-points, bands at 78 k-points, spin-polarised): 87 s on 16 vCPUs (Intel Xeon).", "r²SCAN single point with density of states (18 atoms, 80 k-points, 640-point k-mesh for the density of states, spin-polarised): 44 s on 16 vCPUs (Intel Xeon).", "r²SCAN+SOC single point with density of states (18 atoms, 80 k-points, 640-point k-mesh for the density of states): 72 s on 16 vCPUs (Intel Xeon).", "Together these used 7.3 vCPU-hours."]}}